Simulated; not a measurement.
{"formula": "YCo3", "space_group": "R-3m", "property": "magnetocrystalline anisotropy and orbital moments", "method": {"name": "r²SCAN with spin–orbit coupling, in the projected form, by second variation, summed by tetrahedra, without the spins' canting", "program": "dft", "known_error": "On 20 ferromagnetic metals in our tests, given their measured structures and orders, it had the measured easy direction for 16 and the anisotropy constant within a factor of two for 10, but another order can reverse its sign. r²SCAN has no unique form for spins that can tilt. On 60 random magnets with small cells, in the DFT code but with smearing, older PAW data and coarser k-meshes, the spin–orbit part in its multicollinear form, which we trust less, differed from the projected form's by a median of 21%, and had the other sign for 6."}, "notes": ["The anisotropy field is 2K/M, the magnetic hardness is √(K/μ₀M²), and the bound on the energy product is for a coercivity as large as that field.", "The anisotropy is for 0 K, and includes the dipolar energy. We haven't tested the orbital moments against measurements.", "An element's sites are numbered as they come in the structure.", "The remaining notes are on the crystal's structure and ground state.", "r²SCAN puts the magnetic metals Cr, Fe and Co too low in energy beside many of their compounds, so one that has been made can seem unstable, most of all where that element is among its competing phases.", "r²SCAN can give a metal moments that are too large, or that the real one lacks, and can choose the wrong order."], "structure": {"cell": {"a": 5.036, "c": 24.078}, "sites": [["Y", "3a", 0, 0, 0], ["Y", "6c", 0, 0, 0.142], ["Co", "3b", 0, 0, 0.5], ["Co", "6c", 0, 0, 0.3276], ["Co", "18h", 0.1737, 0.8263, 0.2531]], "relaxed_in": "r²SCAN", "starting_structure": "a measured one from the Crystallography Open Database"}, "values": {"anisotropy_constant_MJ_per_m3": 1.5, "anisotropy_energy_meV_per_magnetic_atom": 0.18, "easy_axis": "c", "direction_is_clear_of_the_k_point_error": true, "anisotropy_field_T": 4.7, "magnetic_hardness_parameter": 1.72, "bound_on_the_energy_product_kJ_per_m3": 126, "spin_magnetisation_T": 0.8, "orbital_moments_μB": {"spins along c": {"Y1": -0.03, "Y2": -0.017, "Co1": 0.084, "Co2": 0.122, "Co3": 0.092}, "spins along a": {"Y1": -0.017, "Y2": -0.015, "Co1": 0.082, "Co2": 0.08, "Co3": 0.088}}}, "measured": ["Measured: saturation moment per atom 0.38 μB (crystalline, average Co moment).", "Measured: saturation moment per atom 0.3125 μB (polycrystal, 4.2 K, magnetisation isotherms to 10 T)."], "ground_state": {"method": "r²SCAN", "program": "dft", "energy_above_hull_meV_per_atom": 42, "magnetic_order": "ferromagnetic"}, "notes_on_the_results": {"notes": ["Spin–orbit coupling is added to the collinear state by second variation. In r²SCAN the spin moments within atomic spheres are Y1 −0.27, Y2 −0.32, Co1 1.55, Co2 1.87, Co3 1.68 μB. The magnetic atoms are taken to be those of Co1, Co2 and Co3.", "The easy axis is c. Spins at right angles to it, along a, cost 0.183 meV per magnetic atom more, so K = 1.50 MJ/m³, to within about 0.06 from the k-points and how they are summed.", "In meV per magnetic atom, the energy along a less that along c is made of +0.162 from spin–orbit coupling in second variation with smearing, +0.014 from removing the smearing and +0.007 from the dipolar fields between the atoms (without a sample's shape). Half the change in each element's spin–orbit energy is Y +0.008, Co +0.151. That splits what two elements cause together equally between them, and would add up to the first part if second order were exact.", "Orbital moments are means over a site's atoms, projected on orthogonalised (Löwdin) atomic orbitals, in second variation, and positive where parallel to the atom's spin.", "The dipolar part is summed over the spin density of the run without spin–orbit coupling. It leaves out each atom's field on itself, taking an atom to be all the points that lie nearest to it. With touching spheres as the atoms, it would be +0.008 meV per magnetic atom, in place of +0.007.", "In its projected form, r²SCAN sees the spin density only along the direction that is being tested, so a tilt of the spins away from that direction has no exchange field. Symmetry lets the spins cant when they lie along some of these directions. The projected form leaves out the energy of that canting, which can exceed the whole anisotropy, and reverse its sign.", "By the DFT code's own check, the state without spin–orbit coupling may be unstable. No lower one was sought, and it could have another anisotropy.", "The finest k-mesh has 2,048 points. The directions' energies are summed on it by tetrahedra, which have no smearing but converge more slowly with the k-mesh. The density, the spin and orbital moments and the elements' shares have a Gaussian smearing of 0.1 eV. The PAW data and the cutoff, of 561 eV, are the defaults of the DFT code."]}, "run_times": {"this_property": ["r²SCAN single point (12 atoms, 256 k-points, spin-polarised): 37 s on 4 vCPUs (Intel Xeon).", "NumPy and SciPy, dipolar sum over the spin density: 10 s on 4 vCPUs (Intel Xeon).", "r²SCAN single point with force-theorem magnetic anisotropy, continued from the converged state (12 atoms, 256 k-points, 2,048-point k-mesh for the non-self-consistent bands, spin-polarised): 6.0 min on 4 vCPUs (Intel Xeon).", "Together these used 27 vCPU-minutes."]}}